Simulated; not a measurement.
{"formula": "Rb3Mo10O30", "space_group": "C2/m", "property": "band gap", "method": {"name": "HSE06, without phonons or spin–orbit coupling", "program": "dft", "known_error": "In our tests HSE06 and r²SCAN disagreed on which magnets are half-metals, as on Co₂MnSi and Co₂FeSi, and we have no test of one spin's gap against measurement."}, "notes": ["HSE06 exaggerates a metal's splitting of the spins, and can make a half-metal of one that really has no such gap, or no moments.", "The calculation keeps the crystal's symmetry, so it could miss a gap that needs orbitals or charges to order, or atoms to pair.", "Spin–orbit coupling, which is left out, can open a gap in a partly filled 4d or 5d shell.", "An atomic sphere holds only a third to three quarters of a 4d or 5d ion's spin.", "The remaining notes are on the crystal's structure and ground state.", "r²SCAN+U can choose the wrong magnetic order, or give one to a crystal that really has none."], "caution": "The crystal's structure or ground state is in some doubt; see the notes after the results.", "structure": {"cell": {"a": 18.964, "b": 7.554, "c": 10.252, "beta": 120.13}, "sites": [["Rb", "2a", 0, 0, 0], ["Rb", "4i", 0.3196, 0, 0.7792], ["Mo", "4i", 0.2768, 0, 0.3265], ["Mo", "8j", 0.0769, 0.2434, 0.4583], ["Mo", "8j", 0.1395, 0.2507, 0.844], ["O", "4e", 0.25, 0.25, 0], ["O", "4i", 0.0765, 0, 0.492], ["O", "4i", 0.1423, 0, 0.8267], ["O", "4i", 0.1855, 0, 0.1621], ["O", "4i", 0.2524, 0, 0.4657], ["O", "4i", 0.3436, 0, 0.189], ["O", "4i", 0.4118, 0, 0.5079], ["O", "8j", 0.0399, 0.2571, 0.6447], ["O", "8j", 0.0917, 0.2801, 0.9435], ["O", "8j", 0.095, 0.237, 0.313], ["O", "8j", 0.1832, 0.2589, 0.6596]], "relaxed_in": "r²SCAN+U (U = 2.7 eV on Mo)", "starting_structure": "a calculated one from the Materials Project"}, "values": {"band_gap_eV": 0.0, "gap_of_one_spin_eV": 0.46, "sizes_of_the_largest_moments_within_atomic_spheres_μB": {"Mo": 0.17}}, "ground_state": {"method": "r²SCAN+U", "program": "dft", "energy_above_hull_meV_per_atom": 3, "band_gap_eV": 0.0, "magnetic_order": "ferromagnetic"}, "notes_on_the_results": {"notes": ["The bands touch, cross or nearly do, so any gap is under 0.05 eV.", "The band edges aren't followed once the gap has closed, so how far the bands overlap or have crossed is unknown.", "It is a half-metal in HSE06: the majority spin has a gap of 0.46 eV, with the Fermi level about 0.3 eV above the gap's lower edge.", "In r²SCAN+U it is a half-metal too.", "The remaining notes are on the crystal's structure and ground state.", "The crystal comes out as a metal with its U, which suits insulators: a U favours moments, and an order of charges or orbitals that would open a gap can be missed."]}, "run_times": {"this_property": ["HSE06 single point with band energies (43 atoms, 30 k-points, bands at 4 k-points, spin-polarised): 3.9 min on 32 vCPUs (Intel Xeon).", "PBEsol+U single point (43 atoms, 6 k-points, spin-polarised): 27 s on 4 vCPUs (Intel Xeon).", "HSE06 single point (43 atoms, 30 k-points, spin-polarised): 3.2 min on 32 vCPUs (Intel Xeon).", "Together these used 3.8 vCPU-hours."]}}